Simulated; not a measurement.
{"formula": "Hf2Co2Ir2GaAl", "space_group": "P-4m2", "property": "electric field gradients and quadrupole couplings", "method": {"name": "r²SCAN", "program": "dft", "known_error": "These runs use the DFT code's usual PAW data, as the ground state did."}, "notes": ["The gradients are for atoms at rest. Vzz is the tensor's principal value of largest size. A coupling is the size of eQVzz/h, for the isotope's tabulated quadrupole moment Q (Stone, IAEA, INDC(NDS)-0833, 2021). A site's number counts its element's sites in the structure's order.", "Spin–orbit coupling is left out, which can move the gradients at and beside Hf and Ir. In our tests it moved some heavy elements' by next to nothing, and Bi's in Bi₂Se₃ by over half.", "The gradients are those of the magnetic state, whose order, uneven filling of the orbitals or slight distortion can give a site a gradient or an asymmetry that the structure's symmetry forbids. Where it makes a site's atoms differ, the largest is given. An NQR line leaves out the hyperfine field of that order, which would split it.", "The remaining notes are on the crystal's structure and ground state.", "r²SCAN can give a metal moments that are too large, or that the real one lacks, and can choose the wrong order."], "caution": "Some of these results are doubtful; see the notes after them.", "structure": {"cell": {"a": 4.378, "c": 6.197}, "sites": [["Hf", "1a", 0, 0, 0], ["Hf", "1c", 0.5, 0.5, 0.5], ["Co", "2g", 0, 0.5, 0.2505], ["Ir", "2g", 0, 0.5, 0.7469], ["Ga", "1b", 0.5, 0.5, 0], ["Al", "1d", 0, 0, 0.5]], "relaxed_in": "r²SCAN", "starting_structure": "a calculated one from the Open Quantum Materials Database"}, "values": {"sites": {"Hf1": {"Vzz_1e21_V_per_m2": -5.48, "asymmetry": 0.0, "isotope": "177Hf", "quadrupole_coupling_size_MHz": 447, "highest_NQR_line_MHz": 95.8}, "Hf2": {"Vzz_1e21_V_per_m2": 4.73, "asymmetry": 0.0, "isotope": "177Hf", "quadrupole_coupling_size_MHz": 385, "highest_NQR_line_MHz": 82.5}, "Co": {"Vzz_1e21_V_per_m2": 0.24, "asymmetry": 1.0, "isotope": "59Co", "quadrupole_coupling_size_MHz": 2.48, "highest_NQR_line_MHz": 0.475}, "Ir": {"Vzz_1e21_V_per_m2": 1.5, "asymmetry": 0.08, "Vzz_axis": "at right angles to c", "isotope": "191Ir", "quadrupole_coupling_size_MHz": 29.6, "highest_NQR_line_MHz": 14.8}, "Ga": {"Vzz_1e21_V_per_m2": 0.06, "asymmetry": 0.0, "isotope": "69Ga", "quadrupole_coupling_size_MHz": 0.267, "highest_NQR_line_MHz": 0.133}, "Al": {"Vzz_1e21_V_per_m2": -0.03}}}, "ground_state": {"method": "r²SCAN", "program": "dft", "energy_above_hull_meV_per_atom": 0, "magnetic_order": "antiferromagnetic"}, "notes_on_the_results": {"notes": ["At Ir, a coarser mesh of k-points changes the gradient by 9%.", "Among the atoms of Ir, Vzz lies along 2 different directions.", "By Löwdin's projections in the DFT code, Ir's d orbitals hold 8.05 electrons, and dxy + dx²−y² − (dxz + dyz)/2 − dz² is +0.01, with z along the axis of Vzz. These counts move charge from anions to cations, so they compare only between sites with like neighbours, and to about 0.03 electron. A positive imbalance makes Vzz more positive, but uneven p orbitals, which aren't counted, often outweigh it.", "The gradient at Ir is less sure than the known error says.", "At Hf1, Hf2, Co, Ga and Al, a coarser mesh of k-points may change the gradient by up to a quarter, or by 0.04 × 10²¹ V/m² where it is small.", "At Al the asymmetry comes out as 0.00, and 27Al's coupling and highest NQR line as 0.122 and 0.036 MHz. Only Vzz is given as a value, and it shows only that the gradient is near zero, since in a metal so small a one may be mostly the k-mesh's noise.", "Where the asymmetry is near 1, Vzz's sign and axis say little."]}, "run_times": {"this_property": ["r²SCAN single point with electric field gradients (8 atoms, 3,380 k-points, spin-polarised): 3.4 min on 16 vCPUs (Intel Xeon).", "r²SCAN single point with electric field gradients on a coarser k-mesh as a check (8 atoms, 1,694 k-points, spin-polarised): 9.8 min on 4 vCPUs (Intel Xeon).", "r²SCAN single point (8 atoms, 720 k-points, spin-polarised): 68 s on 16 vCPUs (AMD EPYC).", "Together these used 1.9 vCPU-hours."]}}